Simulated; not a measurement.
{"film": "amorphous InGaZnO₄", "defect": "one H in an oxygen vacancy", "series": "Single H atoms in oxygen vacancies in amorphous InGaZnO₄, from site to site", "method": "Plane-wave PAW DFT in our DFT code, at the one k-point (¼, ¼, ¼) and at the film's own fixed lattice. r²SCAN found the structures, with the middle of a smooth cutoff at 330 eV in the searches and then at 540 eV. HSE06, DD-PBE0 and HISS are single points at those structures, at 510 eV. DD-PBE0 has 1/ε∞ = 0.276 of exact exchange, by the film's calculated ε∞, and HISS is a double range-separated hybrid. An even number of electrons was relaxed without spin, and then tested for a lower magnetic state in r²SCAN, but in the hybrids only at saddles with a narrow gap. \"HSE06, relaxed\" is no single point, but has each structure converged again in HSE06. At each charge DFT relaxed starting structures about the site, and for a full shell that stayed there a learned potential proposed more. The lowest form at the site was taken, which needn't be the lowest in the cell. Where hops were searched, it then settled, step by step, into any lower minimum that it reaches with its electrons kept, either over less than 0.2 eV or, if that minimum is no hop away, by a way no higher than its lowest hop. Values are for the settled form unless they say otherwise. Only forms with the H on metal were searched, and a hydroxyl beside trapped electrons may lie lower. Further electrons count as the defect's if a metal within 4.2 Å of the H has a good share of them, so their trap may be a new bond beside it. Some starts at −1 moved metals or an O by 1 to 3 Å to make room for one, and how fast such a form arises is unknown. The learned potential followed up only the first round of those starts, and only where that gave a new or lower form. A formation energy has the Fermi level at the conduction edge, counts O from ½O₂ and H from ½H₂ at rest, and has Kumagai and Oba's correction for a charge's images. A level (q/q′) is the Fermi level at which those charges tie. Levels are counted from the same method's conduction edge in the perfect cell, with its atoms at rest, so a negative one is in the gap and a positive one in the band. That edge is at Γ, from a 2×2×2 mesh. Electrons that spread over more than a quarter of the atoms are the band's, and give no value. Atoms' shares and charges, lengths and harmonic wavenumbers are r²SCAN's. A free energy adds the ideal gas and three modes for each atom that comes or goes, and no other change in the film's vibrations or edges. To see whether the glass itself had relaxed, each full shell's form was undone, with any missing O put back in the best of up to 25 holes. A form one hop away wasn't, and may include such a gain. It's the end of one of the lowest few hops, and others may end lower. In, Ga and Zn count as bonded to O within 2.65, 2.35 and 2.5 Å, and to H within 2.45, 2.2 and 2.25. A bond to O is broken or made if it passes that by 0.15 Å on both sides. Coordinates are in Å from the O, the vacant site, the H or the middle of two H.", "film's_making": "The film is modelled by 8 cubic, periodic and stoichiometric cells of 168 atoms, with no surface and no hydrogen of their own. A learned potential cooled each from a melt, at 10 K/ps from 1,900 to 700 K, at no pressure. r²SCAN relaxed the cells to zero pressure, though a cube keeps a shear stress of about 1 GPa, and aged them: it put a vacancy (neutral, and +2) or a proton at each O, or a hydride beside each metal atom, relaxed, undid that and relaxed again, and kept any form that was over 0.04 eV lower with no O–O or metal–metal bond. A wider search can still find lower ones. A sputtered or ALD film isn't made so, and its structure may differ.", "known_errors": "At 34 sites r²SCAN's search was repeated with twice the effort and another seed. Of their 60 forms, 49 kept their energy within 0.05 eV. Seven came out lower, by up to 0.4 eV (about 30% of r²SCAN's gap), and four higher, by up to 0.75. Forms in five compositions were relaxed again in cells eight times as large, in r²SCAN at the lower cutoff and with no new search. Some bare vacancies then gave their electrons to the band, and fell by 0.4 to 1.5 eV (30% of r²SCAN's gap or more), so the small cell can hold forms that a film wouldn't. They were all three neutral ones whose filled level lay within 0.3 eV of the conduction edge, three of 13 from there to 0.7, and seven of nine at +1 within 0.6, but none of 13 deeper forms. With electrons kept at the defect, 39 levels moved by 0.05 eV (root mean square; 4% of that gap), and 81 formation energies by 0.06, but 20 others, in which more than five atoms move over 0.5 Å, by 0.18 (15%). At the same structures, 16 r²SCAN levels differed in VASP by 0.04 eV, and 40 formation energies by 0.07 (root mean squares; 3 and 5% of the gap). From each method's conduction edge, 29 levels lay on average 0.57 eV higher in r²SCAN than in the RPA with G₀W₀'s edge, and 0.40 higher in HSE06 (19 and 14% of G₀W₀'s gap). DD-PBE0's and HISS's differed from the RPA's by 2 and 5% of it (root mean squares), though their gaps are 17% wider. Those tests were made before starts that rearrange the film were added at −1. With about twice the starts, that form's energy then stayed within 0.05 eV at 11 of 16 sites, fell at two, by up to 0.7 eV (about half of r²SCAN's gap), and rose at three, by up to 0.5. In cells eight times as large, 20 forms with two electrons trapped beside one H were relaxed again too. Five of the nine whose filled level lay over r²SCAN's conduction edge or within 0.3 eV of it gave them to the band, but none of 11 deeper ones. With their electrons kept, their levels moved by 0.05 eV (root mean square; 3% of r²SCAN's gap). ", "lab_check": "We found no measured thermodynamic level or formation energy of this defect in an amorphous film, so those and their trends with composition are unchecked. In crystalline ZnO, r²SCAN makes H on an O site a shallow donor, as is observed. Five of hydrogen's harmonic wavenumbers in crystalline ZnO and In₂O₃ were 5.3% from measured ones in r²SCAN (root mean square, with the stretches' anharmonicity taken out), which just misses our bar of 5%. This defect's two were 8% low and 5% high. HSE06's gap of amorphous InGaZnO₄ is 21% under measured ones, and DD-PBE0's and HISS's are 8 to 9% over.", "cell": {"atoms": "In24 Ga24 Zn24 O96", "side_Å": 12.84, "film's_density_g/cm³": 5.84}, "site": "cell 5, site 92 (In3Ga), an O that was chosen at random, apart from its cell's others", "that_O_in_the_perfect_film": {"its_metals_(and_how_many_O_each_has)": "Ga at 1.83 Å (4 O), In at 2.11 Å (6 O), In at 2.18 Å (6 O), In at 2.27 Å (6 O)", "Bader_charge_e": -1.32, "electron's_potential_energy_over_the_mean_at_O_eV": -0.35, "atoms_within_3.5_Å_xyz": "O 0.00 0.00 0.00; Ga 1.01 -0.91 -1.23; In 0.20 1.42 1.54; In -1.60 -1.19 0.88; In -1.25 1.20 -1.47; O -0.06 -0.19 -2.61; O -2.75 0.32 -0.26; O -1.21 2.52 0.25; O -1.66 0.58 2.29; O 0.10 -2.14 2.01; O 2.56 0.07 -1.48; O 1.01 -2.68 -0.77; O 2.18 2.14 0.67; O -2.12 -2.39 -0.85; Ga 2.43 1.94 -1.20; O 1.22 0.25 3.09; O 0.80 2.70 -1.80"}, "cell's_gap_eV": {"r²SCAN": 1.36, "HSE06": 2.48, "DD-PBE0": 3.43, "HISS": 3.39, "HSE06, relaxed": 2.52}, "calculated_static_permittivity_in_the_correction": 13.1, "charges": [{"charge": "+1", "starting_structures": "26", "hydrogen_is": "H on metal", "hydrogen": [{"nearest_O_Å": 2.639, "its_metals": "In at 1.97 Å (5 O), In at 2.25 Å (5 O)", "Bader_charge_e": -0.52}], "from_the_chosen_site_Å": 0.19, "film's_change": {"furthest_move": "O by 0.97 Å", "move_over_0.5_Å": "1 O", "bonds_broken": "1 Zn–O", "bonds_made": "1 Ga–O"}, "atoms_within_3.5_Å_xyz": "H 0.00 0.00 0.00; In 0.10 1.38 1.40; Ga 1.08 -1.11 -1.62; In -1.73 -1.22 0.77; In -1.39 1.26 -1.66; O -0.16 -0.14 -2.63; O 2.44 0.14 -1.36; O -1.31 2.47 0.11; O -2.77 0.29 -0.42; O -1.77 0.56 2.14; O 0.69 -2.66 -0.72; O -0.10 -2.09 1.94; O 2.04 2.23 0.62; O 1.09 0.25 2.99; Ga 2.27 1.99 -1.26; O 0.66 2.73 -1.92; O -2.35 -2.41 -0.93", "H's_wavenumbers_cm⁻¹": [1107, 784, 750], "formation_energy_eV": {"r²SCAN": 3.58, "HSE06": 3.64, "DD-PBE0": 4.09, "HISS": 4.4, "HSE06, relaxed": 3.69}, "of_which_the_images'_correction_in_r²SCAN_eV": 0.09, "a_lower_form_one_hop_away": {"hop": "from H on metal to a hydroxyl", "barrier_in_r²SCAN_eV": 1.03, "formation_energy_eV": {"r²SCAN": 3.08, "HSE06": 3.03, "DD-PBE0": 3.48, "HISS": 3.83, "HSE06, relaxed": 3.06}}, "to_add_for_a_free_energy_eV": {"for its O, against 0.2 bar of O₂": {"100 °C": -0.4}, "for its H, against 0.05 bar of H₂": {"100 °C": 0.28, "250 °C": 0.4}, "note": "Those two gases can't be in equilibrium together. In H₂, water sets a far lower potential for O, which wasn't calculated."}}, {"charge": "0", "starting_structures": "13, of which 7 gave electrons to the conduction band", "hydrogen_is": "H on metal", "hydrogen": [{"nearest_O_Å": 2.749, "its_metals": "Ga at 1.65 Å (3 O), In at 2.27 Å (5 O), In at 2.37 Å (5 O)", "Bader_charge_e": -0.51}], "trapped_electrons": {"of_the_highest_filled_level": "In with 3 O has 39% (and gains 0.59 e)"}, "from_the_chosen_site_Å": 0.27, "film's_change": {"furthest_move": "O by 1.18 Å", "move_over_0.5_Å": "1 O", "bonds_broken": "1 In–O"}, "trapped_electrons'_Kohn–Sham_level_eV": {"r²SCAN": -0.44, "HSE06": -1.03, "DD-PBE0": -1.89, "HISS": -1.63, "HSE06, relaxed": -1.01}, "formation_energy_eV": {"r²SCAN": 5.2, "HSE06": 5.13, "DD-PBE0": 5.19, "HISS": 5.61, "HSE06, relaxed": 5.13}}, {"charge": "−1", "starting_structures": "116, of which 62 gave electrons to the conduction band, 7 trapped their charge elsewhere in the film and 4 went to another place or bonding", "hydrogen_is": "H on metal", "hydrogen": [{"nearest_O_Å": 2.674, "its_metals": "Ga at 1.67 Å (3 O), In at 2.15 Å (5 O), In at 2.36 Å (5 O)", "Bader_charge_e": -0.5}], "trapped_electrons": {"of_the_highest_filled_level": "In with 3 O has 37% (and gains 1.05 e)"}, "from_the_chosen_site_Å": 0.4, "film's_change": {"furthest_move": "O by 1.34 Å", "move_over_0.5_Å": "1 O", "bonds_broken": "1 In–O", "bonds_made": "1 In–O and 1 Ga–O"}, "atoms_within_3.5_Å_xyz": "H 0.00 0.00 0.00; Ga 0.73 -0.71 -1.32; In -0.07 1.64 1.39; In -1.97 -1.01 0.80; O -0.26 -1.90 1.86; O 2.30 0.33 -1.39; O 0.74 -2.50 -0.79; In -1.70 1.23 -1.88; O -1.87 0.73 2.15; O -1.42 2.58 0.04; O 1.86 2.37 0.58; O 0.94 0.48 2.93; O -3.09 0.51 -0.27; O 0.52 -0.87 -3.13; O -2.39 -2.17 -0.95; Ga 2.19 2.21 -1.30; Zn 1.36 -3.03 1.08", "H's_wavenumbers_cm⁻¹": [1440, 766, 640], "trapped_electrons'_Kohn–Sham_level_eV": {"r²SCAN": -0.15, "HSE06": -0.71, "DD-PBE0": -1.54, "HISS": -1.18, "HSE06, relaxed": -0.76}, "formation_energy_eV": {"r²SCAN": 5.37, "HSE06": 5.04, "DD-PBE0": 4.72, "HISS": 5.24, "HSE06, relaxed": 5.01}, "of_which_the_images'_correction_in_r²SCAN_eV": 0.09, "to_add_for_a_free_energy_eV": {"for its O, against 0.2 bar of O₂": {"100 °C": -0.4}, "for its H, against 0.05 bar of H₂": {"100 °C": 0.29}, "note": "Those two gases can't be in equilibrium together. In H₂, water sets a far lower potential for O, which wasn't calculated."}}], "level_(+1/−1)_from_the_conduction_edge_eV": {"r²SCAN": 0.89, "HSE06": 0.7, "DD-PBE0": 0.31, "HISS": 0.42, "HSE06, relaxed": 0.66}, "that_level_with_the_lower_forms_one_hop_away_eV": {"r²SCAN": 1.15, "HSE06": 1.01, "DD-PBE0": 0.62, "HISS": 0.7, "HSE06, relaxed": 0.97}, "stable_charge_at_the_conduction_edge,_before_any_hop": {"r²SCAN": "+1", "HSE06": "+1", "DD-PBE0": "+1", "HISS": "+1", "HSE06, relaxed": "+1"}, "those_methods_agree_on_it": true, "formation_energy_of_this_site's_vacancy_with_no_H,_before_any_settling_elsewhere,_by_charge_eV": {"+2": {"r²SCAN": 4.07, "HSE06": 4.34, "DD-PBE0": 5.21, "HISS": 5.55, "HSE06, relaxed": 4.41}, "0": {"r²SCAN": 3.95, "HSE06": 3.73, "DD-PBE0": 3.8, "HISS": 4.24, "HSE06, relaxed": 3.73}}, "energy_of_filling_it_from_H₂,_for_each_H,_with_electrons_at_the_conduction_edge_eV": {"from charge 0 to +1": {"r²SCAN": -0.37, "HSE06": -0.09, "DD-PBE0": 0.29, "HISS": 0.16, "HSE06, relaxed": -0.05}, "from charge +2 to +1": {"r²SCAN": -0.49, "HSE06": -0.69, "DD-PBE0": -1.12, "HISS": -1.14, "HSE06, relaxed": -0.72}}, "notes": ["At charge 0, in r²SCAN, the highest filled level lies over the conduction edge or within 0.6 eV of it, so in a larger cell the band may take its electrons.", "At charge −1, in r²SCAN, the highest filled level lies over the conduction edge or within 0.3 eV of it, so in a larger cell the band may take its electrons.", "At charge −1, a start whose charge was trapped further off, and so doesn't count as this defect's, lay 1.0 eV lower in the search.", "At charge −1, a start in which the vacancy or its H went to another place or bonding lay 0.5 eV lower in the search."], "note_on_the_runs": "A run of rough relaxations has up to four, with the time of all and the steps of the longest.", "run_times": ["rough r²SCAN relaxations of a search, in our DFT code, 63 runs (168 atoms): 52 to 2,677 s each on 4 vCPUs (AMD EPYC, AMD EPYC 9755, Intel Xeon).", "relaxations with a learned potential, and not DFT, 2 runs (168 atoms): 6 to 7 s each on one shared H100.", "rough r²SCAN relaxations of a search, in our DFT code, 8 runs (168 atoms): 32 to 227 s each on 8 vCPUs (AMD EPYC, Intel Xeon).", "r²SCAN relaxation and single point, in our DFT code, 5 runs (168 atoms): 193 to 387 s each on 8 vCPUs (AMD EPYC, AMD EPYC 9755, Intel Xeon).", "single points in HSE06, DD-PBE0, HISS, with the search for lower states, in our DFT code, 4 runs (168 atoms): 42 to 74 s each on one H100.", "HSE06 relaxation and single point, in our DFT code, 3 runs (168 atoms): 22 to 39 s each on one H100.", "HSE06 relaxation and single point, in our DFT code, 2 runs (168 atoms): 19 to 24 s each on one H200.", "r²SCAN force constants by finite differences, in our DFT code, 3 runs (168 atoms): 182 to 260 s each on 8 vCPUs (AMD EPYC, AMD EPYC 9755).", "the molecule O₂ in each method, in our DFT code (2 atoms): 231 s on 8 vCPUs (AMD EPYC).", "the molecule H₂ in each method, in our DFT code (2 atoms): 114 s on 8 vCPUs (AMD EPYC).", "r²SCAN relaxation and single point, in our DFT code (168 atoms): 12 s on one H200.", "single points in HSE06, DD-PBE0, HISS, with the search for lower states, in our DFT code (168 atoms): 46 s on one H200.", "single points in r²SCAN, HSE06, DD-PBE0, HISS, with the search for lower states, in our DFT code (168 atoms): 130 s on one H100.", "single points in HSE06, with the search for lower states, in our DFT code (168 atoms): 35 s on one H200."]}